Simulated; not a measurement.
{"formula": "KCrV2O7", "space_group": "P2/c", "property": "magnetic ground state among collinear orders", "method": {"name": "r²SCAN+U (U = 1 eV on Cr and 1 eV on V)", "program": "dft", "known_error": "On oxides and halides with a U in our tests, it told rightly whether a magnet has a net moment or is an antiferromagnet in 158 of 184, missed measured ordered moments by 0.3 μB on average, and gave an order to 10 of 11 that really have none. Its competing phases and elements may have used one too. Put on one zero, their energies agreed within 0.13 meV per atom in nine of ten, but about one magnetic run in fifty ended in another state."}, "notes": ["The moments are spins alone, and a site's is that within a sphere whose radius is about 0.4 of its atom's shortest bond.", "A label such as O3 counts that element's sites, in the structure's order.", "In our tests on oxides, the gap in r²SCAN with a U missed measured ones by 0.5 eV on average, and was about as often too wide as too narrow."], "caution": "Some of these results are doubtful; see the notes after them.", "structure": {"cell": {"a": 8.107, "b": 4.846, "c": 6.859, "beta": 101.44}, "sites": [["K", "2e", 0, 0.3966, 0.25], ["Cr", "2b", 0.5, 0.5, 0], ["V", "4g", 0.3237, 0.0023, 0.1225], ["O", "2f", 0.5, 0.7138, 0.25], ["O", "4g", 0.1424, 0.1302, 0.6195], ["O", "4g", 0.2875, 0.3223, 0.0193], ["O", "4g", 0.3842, 0.1594, 0.3869]], "relaxed_in": "r²SCAN+U (U = 1 eV on Cr and 1 eV on V)", "starting_structure": "a calculated one from the Materials Project"}, "values": {"magnetic_order": "ferromagnetic", "kind_of_order_is_decided_in_this_method": false, "net_moment_μB_per_formula_unit": 3.0, "magnetisation_T": 0.26, "site_moments_μB": {"Cr": 2.38, "V": 0.06, "O3": -0.03}, "list_of_orders": [{"order": "parallel spins", "energy_meV_per_magnetic_atom": 0}, {"order": "spins opposed in none of the Cr–Cr pairs at 3.43 Å, none at 4.85 Å and all at 8.11 Å", "energy_meV_per_magnetic_atom": 0.0}, {"order": "spins opposed in none of the Cr–Cr pairs at 3.43 Å, half at 4.85 Å and none at 8.11 Å", "energy_meV_per_magnetic_atom": 1.8}, {"order": "spins opposed in half of the Cr–Cr pairs at 3.43 Å, none at 4.85 Å and all at 8.11 Å", "energy_meV_per_magnetic_atom": 2.5}, {"order": "spins opposed in all of the Cr–Cr pairs at 3.43 Å, all at 4.85 Å and none at 8.11 Å", "energy_meV_per_magnetic_atom": 3.7}]}, "ground_state": {"method": "r²SCAN+U", "program": "dft", "energy_above_hull_meV_per_atom": 2}, "notes_on_the_results": {"notes": ["By their coarse meshes of k-points, the list's energies can be several meV off.", "The magnetic order is undecided, since the lowest states are too close to rank with confidence. One of them has opposed spins and no net moment, and the values are for another.", "This is the lowest state found from 14 collinear starts. The list's distances and energies, per Cr, are from rougher runs with fewer k-points, on the structure relaxed from parallel spins. With the full k-points, and relaxed only where that promised a gain, the best other state lies within 0.1 meV per Cr of it. In the rougher runs, an opposed order at +2.5 meV per Cr has a gap in r²SCAN+U that is 0.08 eV wider than parallel spins'. The list leaves out further states, from +2.5 up."]}}